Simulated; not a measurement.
{"formula": "ZnGaON", "space_group": "Pca2_1", "property": "self-trapping of a carrier as a small polaron", "of": {"carrier": "electron"}, "method": {"name": "r²SCAN supercell at one k-point, searched from several distortions in PBEsol, with the carrier's self-interaction avoided by taking its energy from an orbital of the distorted, neutral cell and its forces from a run with a twentieth of it", "program": "VASP 6.6.1, with our DFT code for the permittivities", "known_error": "In 34 cases in oxides and halides, of which only three were free holes, it agreed with measurement on whether a carrier traps itself."}, "notes": ["A starting distortion around a single atom was calculated for Zn and Ga, and for no other element.", "The remaining notes are on the crystal's structure and ground state.", "The gap of an oxide of Zn, Cd, In or tetravalent Sn in r²SCAN is often half the real one."], "values": {"trapping_energy_eV": 0.0}, "structure": {"cell": {"a": 5.561, "b": 6.41, "c": 5.206}, "sites": [["Zn", "4a", 0.0792, 0.1336, 0], ["Ga", "4a", 0.0876, 0.6168, 0.0008], ["O", "4a", 0.0735, 0.1325, 0.3904], ["N", "4a", 0.0905, 0.6184, 0.3694]], "relaxed_in": "r²SCAN", "starting_structure": "a calculated one from the Open Quantum Materials Database"}, "ground_state": {"method": "r²SCAN", "program": "our DFT code", "energy_above_hull_meV_per_atom": 10, "magnetic_order": "none"}, "notes_on_the_results": {"notes": ["The supercell has 64 atoms, and its images lie 10.0 Å apart. In that cell, at one mean-value k-point, away from Γ, VASP relaxed three starting distortions with PBEsol, in which none bound the electron, and then the likeliest of them with r²SCAN. In r²SCAN, at that k-point, the undistorted cell's lowest empty orbital is 32% on N, 27% on O, 24% on Zn and 16% on Ga, counting only what lies within spheres about the atoms, which would miss much of it if it is s-like.", "No self-trapped electron was found. From the likeliest starting structure it spread too far to count as localised in both functionals, even when the forces that it exerts on the atoms were artificially increased. So the trapping energy is given as 0. A large polaron, wider than the cell, isn't ruled out.", "The remaining notes are on the crystal's structure and ground state.", "The crystal lies 10 meV per atom above another structure of this formula, one from our own calculations in space group P3m1."]}, "run_times": {"this_property": ["Our DFT code, r²SCAN single point (16 atoms, 48 k-points): 11 s on 4 vCPUs (AMD EPYC).", "Our DFT code, r²SCAN DFPT Γ-point phonons, permittivity and Born charges with their ground state (16 atoms, 96 k-points, further k-points of its own for the field's response): 70 s on 16 vCPUs (AMD EPYC)."]}}